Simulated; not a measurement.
{"formula": "C9H16Cl2NO8Pr", "space_group": "P-1", "property": "refractive index and optical absorption", "method": {"name": "r²SCAN+rVV10 by independent particles, moved to HSE06's gap, without excitons, local fields, phonons or spin–orbit coupling", "program": "our DFT code", "known_error": "We have no test with 4f electrons held in the core, and in our tests on 54 other crystals with direct gaps over 1.2 eV, it missed the refractive index measured below the gap by 3% on average."}, "notes": ["The remaining notes are on the crystal's structure and ground state.", "Pr is calculated as trivalent, with its 4f electrons held in the core, so their moment and levels are left out. Its PAW file is pslibrary's, regenerated with an added f projector that was set by agreement with VASP.", "Pr's filled 4f level can really lie above the anions' bands, and narrow the gap greatly.", "The gap in r²SCAN+rVV10 is usually too narrow, unless a real 4f level lies inside it."], "values": {"refractive_index_at_long_wavelengths": 1.68, "electronic_permittivity": 2.81, "refractive_index_at_589_nm": 1.7, "refractive_index_at_589_nm_by_polarisation": {"at 19° from a": 1.61, "at 19° from b": 1.73, "at 17° from c": 1.78}, "birefringence_at_long_wavelengths": 0.153, "birefringence_at_589_nm": 0.169, "abbe_number": 34, "onset_of_direct_absorption_at_1_per_μm_eV": 4.39, "onset_above_band_gap_eV": 0.01, "onset_of_direct_absorption_at_10_per_μm_eV": 4.6, "direct_absorption_at_589_nm_per_μm": 0, "efficiency_of_an_ideal_solar_cell_0.5_μm_thick_by_direct_absorption_percent": 0.0}, "structure": {"cell": {"a": 7.085, "b": 9.849, "c": 12.046, "alpha": 98.24, "beta": 104, "gamma": 110.04}, "sites": [["N", "2i", 0.1924, 0.4025, 0.298], ["H", "2i", 0.0485, 0.7844, 0.1252], ["H", "2i", 0.1507, 0.2198, 0.3715], ["H", "2i", 0.1376, 0.1249, 0.6584], ["H", "2i", 0.1597, 0.8639, 0.26], ["H", "2i", 0.1906, 0.3902, 0.125], ["H", "2i", 0.2124, 0.3687, 0.5719], ["H", "2i", 0.2134, 0.1198, 0.2158], ["H", "2i", 0.2329, 0.5907, 0.2335], ["H", "2i", 0.2556, 0.2851, 0.7426], ["H", "2i", 0.2865, 0.6404, 0.602], ["H", "2i", 0.303, 0.7549, 0.4297], ["H", "2i", 0.3197, 0.5674, -0.0067], ["H", "2i", 0.3194, 0.9592, 0.5992], ["H", "2i", 0.4419, 0.2829, 0.2406], ["H", "2i", 0.4926, 0.5664, 0.1028], ["H", "2i", 0.4608, 0.0431, 0.3603], ["Pr", "2i", 0.4816, 0.1094, 0.8694], ["C", "2i", 0.0874, 0.7897, 0.8744], ["C", "2i", 0.1497, 0.3118, 0.1787], ["C", "2i", 0.1848, 0.3379, 0.3894], ["C", "2i", 0.2195, 0.422, 0.4996], ["C", "2i", 0.2331, 0.5491, 0.3119], ["C", "2i", 0.2627, 0.5736, 0.5161], ["C", "2i", 0.2802, 0.2173, 0.1827], ["C", "2i", 0.2712, 0.6376, 0.4211], ["C", "2i", 0.3027, 0.1645, 0.0646], ["O", "2i", 0.156, 0.8887, 0.8225], ["O", "2i", 0.1844, 0.7667, 0.966], ["O", "2i", 0.1829, 0.8229, 0.188], ["O", "2i", 0.2317, 0.2018, 0.9738], ["O", "2i", 0.2747, 0.1925, 0.7152], ["O", "2i", 0.3861, 0.6085, 0.079], ["O", "2i", 0.4095, 0.083, 0.0638], ["O", "2i", 0.4166, 0.9478, 0.6669], ["Cl", "2i", 0.1974, 0.9955, 0.4268], ["Cl", "2i", 0.2607, 0.491, 0.8056]], "relaxed_in": "r²SCAN+rVV10", "starting_structure": "a measured one from the Crystallography Open Database"}, "ground_state": {"method": "r²SCAN+rVV10", "program": "our DFT code", "energy_above_hull_meV_per_atom": 125, "magnetic_order_without_4f_moments": "none"}, "notes_on_the_results": {"notes": ["Every transition is moved up by 1.00 eV, which makes the least direct gap 4.39 eV, as in HSE06. That is also its band gap, to within 0.02 eV.", "The transition across r²SCAN+rVV10's least direct gap, at Γ, is forbidden or nearly so: its Kane energy 2|p|²/m is under 0.01 eV. The first transition at that point whose mean Kane energy is 1 eV or more lies 2.03 eV higher.", "Some polarisation reaches 1 per μm at 4.39 eV, and at 4.70 eV all of them do, a spread of 0.31 eV. The first polarisation lies at 49° from b and the last at 26° from a, 79° apart.", "Up to 11 eV, the mean ε₂, smoothed by 0.1 eV, has 5 peaks, of which the lowest in energy and the most prominent are 0.86 at 4.7 eV, 1.3 at 5.7 eV, 1.4 at 7.0 eV and 1.9 at 7.7 eV.", "Local fields would lower the index and the absorption most for light polarised perpendicular to its chains. The 4f electrons of Pr are held in the core, so every transition from or to them is missing, and the real crystal can absorb light below these onsets.", "The onsets share the error of HSE06's gap. In our tests on crystals other than halides to which it gave 4 to 6 eV, HSE06 missed 14 measured band gaps by 0.4 eV on average, nearly always too narrow, and 28 edges of absorption by as much, either way."]}, "run_times": {"this_property": ["Our DFT code, HSE06 single point with band energies (74 atoms, 8 k-points, bands at 4 k-points): 4.4 min on 32 vCPUs (AMD EPYC).", "Our DFT code, r²SCAN+rVV10 single point with independent-particle optics (74 atoms, 24 k-points, 319 bands, k·p interpolation between the k-points): 84 s on 16 vCPUs (AMD EPYC).", "Our DFT code, r²SCAN+rVV10 single point with independent-particle optics (74 atoms, 24 k-points, 1 k-point for the optics, 114 empty bands): 59 s on 16 vCPUs (AMD EPYC).", "Together these used 3.0 vCPU-hours."]}}